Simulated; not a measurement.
{"formula": "SrMgRh2Ge2", "space_group": "P4mm", "property": "orbital make-up of the electronic states", "method": {"name": "r²SCAN, with Löwdin's projections of the states", "program": "our DFT code", "known_error": "In our tests on 61 crystals, our DFT code and VASP agreed within 0.05 eV on a centre and 1 point on a share nine times in ten, but another choice of orbitals often changes a share by 10 to 60% of itself, and typically moves a centre by 0.1 eV, or by 0.3 for an early metal's d and 0.7 for a metal's p."}, "notes": ["Our DFT code projects the states on free atoms' orbitals, made orthogonal by Löwdin's method, and our own script averages over energy, so counts and shares are approximate.", "A shell's centre is the mean energy of the middle 80% of its filled states, over all its element's atoms, and its marks are the means around their 10% and 90% points. Its count includes its share of the bonds, so a formally empty shell has one too.", "Energies are from the Fermi level, and states are counted down to −12 eV, or −17 for Ge 4s and Ge 4p. A shell may have gaps between its marks, so its centre is a mean and needn't be a level. Weight in a distant band can pull a mark far out, and the centre too.", "Densities of states are of both spins, and are converged to about 5%, except beside narrow peaks and in dips. Those at the Fermi level are averaged over about 0.1 eV, so beside a steep edge they take in its tail.", "The rest of the states lies in shells that aren't named, such as most elements' outer s, or in no orbital, as between the atoms. Most metals' empty p shells aren't projected on, so their neighbours' counts and shares take in part of that weight.", "The empty d shell of Sr is projected on for the shares, and not for the counts.", "The d shell of Sr is wide enough to take in part of the neighbours' states, so its weight at the Fermi level can be too high."], "structure": {"cell": {"a": 4.097, "c": 7.362}, "sites": [["Sr", "1a", 0, 0, 0], ["Mg", "1b", 0.5, 0.5, 0.3656], ["Rh", "2c", 0.5, 0, 0.6319], ["Ge", "1a", 0, 0, 0.4391], ["Ge", "1b", 0.5, 0.5, 0.8169]], "relaxed_in": "r²SCAN", "starting_structure": "a calculated one from the Open Quantum Materials Database"}, "values": {"filled_shells": {"Rh 4d": {"electrons_per_atom": 8.5, "centre_eV": -3.06, "lower_mark_eV": -5.1, "upper_mark_eV": -1.5}, "Ge 4s": {"electrons_per_atom": 1.6, "centre_eV": -9.04, "lower_mark_eV": -10.2, "upper_mark_eV": -3.4}, "Ge 4p": {"electrons_per_atom": 3.2, "centre_eV": -3.33, "lower_mark_eV": -5.4, "upper_mark_eV": -0.9}}, "states_at_the_fermi_level_per_eV_per_atom": 0.38, "mean_states_per_eV_per_atom_in_ranges_from_the_fermi_level": {"−1.5 to 0 eV": 0.38, "−0.3 to 0 eV": 0.42, "0 to 0.3 eV": 0.34, "0 to 1.5 eV": 0.54}, "shares_at_the_fermi_level_percent": {"Ge 4p": 28, "Rh 4d": 25, "Sr 4d": 23, "Ge 4s": 6, "the rest": 19}, "states_at_the_fermi_level_per_eV_per_atom_of_its_element": {"Sr 4d": 0.51, "Rh 4d": 0.28, "Ge 4s": 0.064, "Ge 4p": 0.32}}, "ground_state": {"method": "r²SCAN", "program": "our DFT code", "energy_above_hull_meV_per_atom": 87, "magnetic_order": "none"}, "notes_on_the_results": {"notes": ["Within 1.5 eV of the Fermi level the density of states, per eV and atom and averaged over about 0.1 eV, is highest (1.02) at +0.80 eV. It stays above half of that from +0.63 to +1.08 eV. Within 1.5 eV of the Fermi level it is lowest (0.29) at −1.00 eV."]}, "run_times": {"this_property": ["Our DFT code, r²SCAN single point with density of states, 2 runs (6 atoms, 405 k-points, 2,304-point k-mesh for the density of states): 43 to 48 s each on 4 vCPUs (AMD EPYC).", "Of these, the runs added for the analysis of the shells (methods run: r²SCAN) used 2.9 vCPU-minutes.", "Of these, the runs added for the analysis of the Fermi level (methods run: r²SCAN) used 3.2 vCPU-minutes.", "A calculation may also rest on runs that weren't added for it."]}}